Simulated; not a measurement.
{"formula": "Tl2ThAs2O6", "space_group": "C2/m", "property": "electric field gradients and quadrupole couplings", "method": {"name": "r²SCAN+rVV10", "program": "dft", "known_error": "In our tests on 74 crystals, 83 quadrupole couplings of various elements lay typically 10% from the measured ones, and within 25% four times in five, though small ones can be far off."}, "notes": ["The gradients are for atoms at rest. Vzz is the tensor's principal value of largest size. A coupling is the size of eQVzz/h, for the isotope's tabulated quadrupole moment Q (Stone, IAEA, INDC(NDS)-0833, 2021). A site's number counts its element's sites in the structure's order.", "Spin–orbit coupling is left out, which can move the gradients at and beside Tl and Th. In our tests it moved some heavy elements' by next to nothing, and Bi's in Bi₂Se₃ by over half.", "We haven't compared a gradient at Tl and Th with measurement, so the known error doesn't cover it.", "The remaining notes are on the crystal's structure and ground state.", "The gap in r²SCAN+rVV10 is typically 20 to 30% too narrow, by our tests.", "With spin–orbit coupling a gap in r²SCAN+rVV10 is usually too narrow, so it needn't be nearer the real one than the gap without."], "values": {"sites": {"Tl": {"Vzz_1e21_V_per_m2": -3.51, "asymmetry": 0.23}, "Th": {"Vzz_1e21_V_per_m2": 24.9, "asymmetry": 0.02, "isotope": "229Th", "quadrupole_coupling_size_MHz": 1875, "highest_NQR_line_MHz": 562}, "As": {"Vzz_1e21_V_per_m2": -25.6, "asymmetry": 0.01, "Vzz_axis": "at 60° to its shortest bond (to O)", "isotope": "75As", "quadrupole_coupling_size_MHz": 193, "highest_NQR_line_MHz": 96.4}, "O1": {"Vzz_1e21_V_per_m2": 8.05, "asymmetry": 0.13, "isotope": "17O", "quadrupole_coupling_size_MHz": 4.99, "highest_NQR_line_MHz": 1.49}, "O2": {"Vzz_1e21_V_per_m2": 8.54, "asymmetry": 0.11, "isotope": "17O", "quadrupole_coupling_size_MHz": 5.29, "highest_NQR_line_MHz": 1.58}}}, "structure": {"cell": {"a": 10.494, "b": 6.055, "c": 6.874, "beta": 100.65}, "sites": [["Tl", "4i", 0.3095, 0, 0.797], ["Th", "2a", 0, 0, 0], ["As", "4i", 0.3711, 0, 0.3067], ["O", "4i", 0.2099, 0, 0.1708], ["O", "8j", 0.0661, 0.2799, 0.8157]], "relaxed_in": "r²SCAN+rVV10", "starting_structure": "a calculated one from the Alexandria database"}, "ground_state": {"method": "r²SCAN+rVV10", "program": "dft", "energy_above_hull_meV_per_atom": 68, "magnetic_order": "none"}, "notes_on_the_results": {"notes": ["By Löwdin's projections, As's p orbital along the axis of Vzz holds 1.03 electrons, and the two across it 0.60 each on average. These counts move charge from anions to cations, so they compare only between sites with like neighbours, and to about 0.03 electron. In our tests such counts followed large changes of a gradient, but not always those of about 10%."]}, "run_times": {"this_property": ["r²SCAN+rVV10 single point with electric field gradients (11 atoms, 180 k-points): 11 s on 16 vCPUs (Intel Xeon).", "r²SCAN+rVV10 single point (11 atoms, 180 k-points): 9 s on 16 vCPUs (Intel Xeon).", "Together these used 5.3 vCPU-minutes."]}}